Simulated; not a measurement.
{"formula": "Pt2Te3", "space_group": "R-3c", "property": "relaxed structure and formation energy", "method": {"name": "r²SCAN+rVV10", "program": "our DFT code"}, "notes": ["A learned potential took the relaxation's first steps, and DFT finished it. No distortion of lower symmetry was looked for, except any that an order of spins or orbitals brings, so the crystal may be unstable against one.", "The values with spin–orbit coupling rest on a further run, with no atom moved. All the others leave it out. In our tests on six compounds, our DFT code and VASP differed by 0.01 eV per atom on average in the coupling's effect on the formation energy.", "The hull is built from a list of measured and predicted phases of these elements, in the same method. Most of those were relaxed by a learned potential and then loosely by DFT, which in a few left the potential's cell as it was.", "In our tests the cohesive energies of 22 transition metals missed by 0.4 eV per atom on average, and a compound carries its elements' errors in proportion.", "The states at the Fermi level are averaged over about 0.1 eV.", "The formation energy is relative to fcc Pt and trigonal Te."], "values": {"formation_energy_eV_per_atom": -0.292, "energy_above_hull_meV_per_atom": 123, "cohesive_energy_eV_per_atom": 4.24, "band_gap_eV": 0.0, "states_at_fermi_level_per_eV_per_atom": 0.45, "unenhanced_sommerfeld_coefficient_mJ_per_K2_per_mol_of_atoms": 1.05, "density_g_per_cm3": 10.38, "volume_Å3_per_atom": 24.73, "magnetic_order": "none", "formation_energy_with_spin_orbit_eV_per_atom": -0.253, "band_gap_with_spin_orbit_eV": 0.0, "states_at_fermi_level_with_spin_orbit_per_eV_per_atom": 0.47, "dimensions_of_bonding": 3, "is_polar": false, "nearest_neighbours_Å": {"Pt–Te": 2.7}, "neighbours": {"Pt": "6 Te (3 at 2.70 and 3 at 2.75 Å) [PtTe₆ octahedron, angles 82 to 102°]", "Te": "4 Pt (2 at 2.70 and 2 at 2.75 Å)"}, "shortest_distances_of_other_pairs_Å": {"Pt–Pt": 3.61}, "lowest_mixture_of_other_formulas": [{"formula": "Pt3Te4", "space_group": "R-3m", "share_of_atoms": 0.7, "formation_energy_eV_per_atom": -0.408, "structure_is_from": "the Materials Project"}, {"formula": "PtTe2", "space_group": "P-3m1", "share_of_atoms": 0.3, "formation_energy_eV_per_atom": -0.427, "structure_is_from": "the Materials Project"}], "energy_above_that_mixture_meV_per_atom": 122}, "measured": ["Measured on Te3Pt2 (R-3m): volume 23.54 Å³/atom (diffraction)."], "structure": {"cell": {"a": 6.903, "c": 17.975}, "sites": [["Pt", "12c", 0, 0, 0.1496], ["Te", "18e", 0.2999, 0, 0.25]], "relaxed_in": "r²SCAN+rVV10", "before_relaxation": {"source": "a calculated one from the Alexandria database", "space_group": "R-3c", "cell": {"a": 6.967, "c": 18.189}, "sites": [["Pt", "12c", 0, 0, 0.1491], ["Te", "18e", 0.2983, 0, 0.25]]}}, "notes_on_the_results": {"notes": ["Through its 6 Te, Pt shares a face with 1 Pt, edges with 3 Pt, and corners with 9 Pt (Pt–Te–Pt 118 to 132°).", "The crystal lies 123 meV per atom above another structure of this formula, a measured one (COD 8104023) in space group R-3m. That structure has a formation energy of −0.415 eV per atom and 24.1 Å³ per atom, and is listed with 10 atoms in its primitive cell. On its own mesh of k-points, that structure's gap is zero in r²SCAN+rVV10.", "No lower state came from starting with parallel spins."], "on_the_method": {"known_error": "On compounds with a large volume per atom in our tests, it missed measured formation enthalpies by 0.06 eV per atom and volumes by 1.7% on average. Its competing phases and elements may have used any of our builds. Put on one zero, their energies agreed within 0.13 meV per atom in nine of ten, but about one magnetic run in fifty ended in another state."}}, "run_times": {"relaxation_and_ground_state": ["The learned potential PET-MAD, first guess at the structure, which DFT may not use (10 atoms): 17 s on 4 vCPUs (AMD EPYC).", "Our DFT code, r²SCAN+rVV10 single point, 5 runs (10 atoms): from 7 s (5×5×5 k-mesh, light settings) to 16 s (5×5×5 k-mesh, spin-polarised, light settings) on 4 vCPUs, summing to 61 s.", "Our DFT code, r²SCAN+rVV10 relaxation (10 atoms, 162 k-points, 5 steps): 7 s on 16 vCPUs (AMD EPYC).", "Our DFT code, r²SCAN+rVV10 single point with band energies (10 atoms, 6×6×6 k-mesh, bands at 111 k-points): 12 s on 16 vCPUs (AMD EPYC).", "Our DFT code, r²SCAN+rVV10 single point with density of states (10 atoms, 108 k-points, 864-point k-mesh for the density of states): 8 s on 16 vCPUs (AMD EPYC).", "Our DFT code, r²SCAN+rVV10+SOC single point with density of states (10 atoms, 108 k-points, 864-point k-mesh for the density of states): 30 s on 16 vCPUs (AMD EPYC).", "Together these used 20 vCPU-minutes."]}}